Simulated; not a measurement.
{"formula": "Ru2SeS3", "space_group": "P2_1", "property": "Pockels effect", "method": {"name": "r²SCAN perturbation theory for χ⁽²⁾, the Raman tensors, the Born charges and the vibrations at Γ, in a clamped cell at 0 K and at low optical frequency", "program": "The DFT code, with our own scripts for combining those by Veithen, Gonze and Ghosez's formula", "known_error": "In our tests on three crystals whose gaps in r²SCAN are under 1.5 eV, CdSe's r was 0.9 times the measured one, GaAs's 1.4 times, and CuCl's had the wrong sign."}, "notes": ["r is in Voigt's notation, with x, y and z along a, b and c. Symmetry gives the entries that aren't listed, and all change sign in the inverted crystal.", "Each largest value is over all polarisations of the light and directions of the field. The field's sense, which isn't given, is the one that makes r positive, and its parts' signs follow that.", "A field E changes the refractive index n by −n³rE/2.", "The electrons' and the ions' parts are given for the six largest entries only."], "values": {"largest_r_pm_per_V": 0.31, "largest_n3r_pm_per_V": 18.1, "largest_n3r_over_the_permittivity_along_the_field_pm_per_V": 0.98, "of_the_largest_r": {"light_polarised": "at θ = 30° from z and φ = 180° from x", "field": "along b", "electrons_part_pm_per_V": 0.19, "ions_part_pm_per_V": 0.12, "clamped_permittivity_along_the_field": 18.4, "vibrations_that_give_most": [{"frequency_cm-1": 334, "part_pm_per_V": -0.09, "kinetic_energy": "80% on S and 19% on Ru"}, {"frequency_cm-1": 368, "part_pm_per_V": -0.08, "kinetic_energy": "92% on S"}, {"frequency_cm-1": 328, "part_pm_per_V": 0.08, "kinetic_energy": "93% on S"}]}, "r_pm_per_V": {"r32": -0.26, "r12": -0.16, "r43": -0.13, "r61": -0.09, "r52": 0.09, "r41": 0.08, "r63": 0.08, "r22": -0.07}, "electrons_parts_pm_per_V": {"r32": -0.13, "r12": -0.09, "r43": -0.13, "r61": -0.1, "r52": 0.08, "r41": 0.08}, "ions_parts_pm_per_V": {"r32": -0.13, "r12": -0.06, "r43": 0.0, "r61": 0.01, "r52": 0.01, "r41": 0.0}, "refractive_indices_for_light_polarised": {"at θ = 47° from z and φ = 0° from x": 3.849, "along b": 3.868, "at θ = 43° from z and φ = 180° from x": 3.898}}, "structure": {"cell": {"a": 5.72, "b": 5.721, "c": 5.724, "beta": 90.69}, "sites": [["Ru", "2a", -0.0001, 0, 0.2594], ["Ru", "2a", 0.4925, 0.5082, 0.2515], ["Se", "2a", 0.1172, 0.8889, 0.8667], ["S", "2a", 0.1155, 0.6205, 0.3681], ["S", "2a", 0.3869, 0.1188, 0.3642], ["S", "2a", 0.3878, 0.3928, 0.8591]], "relaxed_in": "r²SCAN", "starting_structure": "a calculated one from the Materials Project"}, "ground_state": {"method": "r²SCAN", "program": "dft", "energy_above_hull_meV_per_atom": 25, "magnetic_order": "none"}, "notes_on_the_results": {"notes": ["The electrons' response keeps r²SCAN's own gap, which is about 0.7 eV on its k-mesh, though a mesh can miss the band edges. The cell is clamped, as above its acoustic resonances, so the part that a piezoelectric strain adds is left out.", "The product n³r is largest for about the same light and field as r.", "The ratio of n³r to the clamped permittivity along the field is largest for about the same light and field as r.", "The remaining notes are on the crystal's structure and ground state.", "At its size, the gap in r²SCAN is typically 20 to 40% too narrow, by our tests, and can be under half the real one."]}, "run_times": {"this_property": ["r²SCAN DFPT Raman tensors and χ⁽²⁾ with their ground state (12 atoms, 4×4×4 k-mesh, 6×6×6 k-mesh for the density and further k-points of its own for the field's response): 5.9 min on 16 vCPUs (Intel Xeon).", "r²SCAN DFPT Γ-point phonons, permittivity and Born charges with their ground state (12 atoms, 128 k-points, further k-points of its own for the field's response): 79 s on 16 vCPUs (AMD EPYC).", "Together these used 1.9 vCPU-hours."]}}